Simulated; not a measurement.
{"formula": "CaBiO2Cl", "space_group": "P2_1/m", "property": "lattice thermal conductivity", "of": {"temperature_K": 600}, "method": {"name": "the phonons' Boltzmann equation with three-phonon, four-phonon and isotope scattering, and wave-like tunnelling between branches, on forces from r²SCAN", "program": "The DFT code, phono3py 4.13 and FourPhonon 1.3, with our own scripts for the force constants", "known_error": "In our test of r²SCAN near 300 K on 7 crystals with such strongly damped phonons, it was typically a factor of 1.4 from the measured value, and mostly too low."}, "notes": ["The crystal is taken as perfectly ordered, and any mixing of its elements on one kind of site, as in a solid solution, would usually lower the conductivity, and greatly if their masses differ widely.", "The conductivity is a mean over directions, for the perfect lattice as it is at 0 K, whether or not that survives to this temperature.", "The force constants were fitted to the forces in 142 randomly displaced supercells, with Born charges found by perturbation theory with r²SCAN.", "The strongest bonds set the cubic forces' share, which says little of a loosely held atom.", "The carriers' medians are weighted by the heat that each mode carries, and that of the free path needn't be the product of the other two. These medians follow whichever modes still carry the heat, so more scattering can raise them.", "The carriers' speed along a direction is only its part that way, and the figures that name no direction are of the mean.", "Branches are counted from the lowest at each wavevector.", "The phonons' mesh has 945 wavevectors, and a listed mode's share of the heat is that of all its equivalent wavevectors together. The modes nearest Γ also stand for the longer waves that the mesh misses, so their shares, and those of the lowest frequencies, depend on the mesh. The four-phonon rates are sampled at random, so the lifetime and share of a mode that is scattered mostly that way can be far off.", "Tunnelling between branches is in the conductivity, and is left out of the shares of the heat and of the medians.", "Wavevectors q are in the reciprocal axes of the conventional cell.", "The vibrations are calculated without spin–orbit coupling, which can shift them with such heavy atoms.", "The remaining notes are on the crystal's structure and ground state.", "With spin–orbit coupling a gap in r²SCAN is usually too narrow, so it needn't be nearer the real one than the gap without."], "caution": "Some of these results are doubtful; see the notes after them.", "values": {"conductivity_W_per_m_K": 1.6, "conductivity_by_axis_W_per_m_K": {"a": 0.86, "b": 2.6, "c": 1.6}, "principal_conductivities_W_per_m_K": [0.78, 1.6, 2.6], "isotopically_pure_conductivity_W_per_m_K": 1.7, "conductivity_in_100_nm_grains_W_per_m_K": 1.4, "conductivity_by_axis_within_one_100_nm_grain_W_per_m_K": {"a": 0.68, "b": 2.3, "c": 1.3}, "frequency_below_which_heat_is_carried_in_100_nm_grains_cm-1": {"50%": 54, "90%": 369}, "percent_of_heat_by_the_lowest_three_branches_in_100_nm_grains": 63, "lattice_thermal_diffusivity_mm2_per_s": 0.82, "isochoric_heat_capacity_MJ_per_m3_K": 2.01, "heat_carriers": {"median_free_path_nm": 7.7, "median_speed_km_per_s": 2.0, "median_lifetime_ps": 4.1, "percent_of_heat_capacity_that_carries_half_the_heat": 1.8}, "heat_carriers_along_the_best_direction": {"median_speed_km_per_s": 1.9, "median_lifetime_ps": 2.8, "percent_of_heat_capacity_that_carries_half_the_heat": 2.7}, "heat_carriers_along_the_worst_direction": {"median_speed_km_per_s": 1.4, "median_lifetime_ps": 12, "percent_of_heat_capacity_that_carries_half_the_heat": 0.23}, "frequency_below_which_heat_is_carried_cm-1": {"50%": 44, "90%": 340}, "percent_of_heat_by_frequency_cm-1": {"0 to 50": 56, "50 to 100": 18, "100 to 150": 6, "150 to 200": 3, "200 to 250": 3, "250 to 300": 2, "300 to 350": 3, "350 to 400": 3, "400 to 450": 2, "over 450": 4}, "percent_of_heat_by_branch": {"1": 24, "2": 25, "3": 20, "4": 2, "5": 1, "6": 1, "7 to 30": 26}, "modes_that_carry_the_most_heat": [{"branch": 3, "at": "q = (0, 0, 1/7)", "equivalent_wavevectors": 2, "frequency_cm-1": 27, "speed_km_per_s": 4.1, "lifetime_ps": 19, "percent_of_heat": 2.1}, {"branch": 3, "at": "q = (0, 1/15, 0)", "equivalent_wavevectors": 2, "frequency_cm-1": 24, "speed_km_per_s": 4.2, "lifetime_ps": 18, "percent_of_heat": 1.7}, {"branch": 3, "at": "q = (1/9, 0, 0)", "equivalent_wavevectors": 2, "frequency_cm-1": 19, "speed_km_per_s": 3.0, "lifetime_ps": 31, "percent_of_heat": 1.7}, {"branch": 2, "at": "q = (0, 0, 1/7)", "equivalent_wavevectors": 2, "frequency_cm-1": 18, "speed_km_per_s": 2.9, "lifetime_ps": 30, "percent_of_heat": 1.6}, {"branch": 3, "at": "q = (1/9, 1/15, 0)", "equivalent_wavevectors": 4, "frequency_cm-1": 27, "speed_km_per_s": 3.5, "lifetime_ps": 12, "percent_of_heat": 1.6}, {"branch": 2, "at": "q = (0, 1/15, 0)", "equivalent_wavevectors": 2, "frequency_cm-1": 17, "speed_km_per_s": 3.0, "lifetime_ps": 29, "percent_of_heat": 1.4}, {"branch": 3, "at": "q = (1/9, 0, −1/7)", "equivalent_wavevectors": 2, "frequency_cm-1": 28, "speed_km_per_s": 3.6, "lifetime_ps": 18, "percent_of_heat": 1.4}, {"branch": 2, "at": "q = (1/9, 0, −1/7)", "equivalent_wavevectors": 2, "frequency_cm-1": 21, "speed_km_per_s": 2.8, "lifetime_ps": 28, "percent_of_heat": 1.4}], "heat_capacity_weighted_anharmonic_linewidth_percent_of_frequency": 7.8, "cubic_forces_at_classical_thermal_displacements_percent_of_harmonic": 25, "four_phonon_percent_of_heat_carrying_phonons_scattering": 16, "tunnelling_percent_of_conductivity": 18}, "structure": {"cell": {"a": 6.432, "b": 4.106, "c": 7.758, "beta": 104.89}, "sites": [["Ca", "2e", 0.1727, 0.25, 0.4219], ["Bi", "2e", 0.1769, 0.25, 0.9076], ["O", "2e", 0.9725, 0.25, 0.098], ["O", "2e", 0.9906, 0.25, 0.6454], ["Cl", "2e", 0.5593, 0.25, 0.3187]], "relaxed_in": "r²SCAN", "starting_structure": "a calculated one from the Materials Project"}, "ground_state": {"method": "r²SCAN", "program": "dft", "energy_above_hull_meV_per_atom": 0, "magnetic_order": "none"}, "notes_on_the_results": {"notes": ["The direction of the lowest principal value lies 3° from the normal to b and c.", "The conductivity would be 18% higher without four-phonon scattering, and 1% lower in the relaxation-time approximation.", "Our own correction for the longest sound waves, which phono3py's mesh samples poorly, gives 9% of the conductivity.", "The grains' walls are taken to scatter every phonon. The conductivity in grains includes 0.30 W/(m K) of tunnelling, which was calculated again with the walls' scattering added to the modes' widths. The values by axis within one grain include tunnelling.", "Tunnelling isn't calculated again for the mean values without four-phonon scattering and with one isotope of each element, but is held at 0.30 W/(m K).", "By the fitted force constants, the lowest optical mode at Γ is 70 cm⁻¹, moving the atoms mostly along b, with 84% of its kinetic energy on Cl and 16% on Bi; and the lowest mode of the waves that double the cell, at q = (1/2, 0, 0), is 19 cm⁻¹, moving the atoms mostly along b, with 76% of its kinetic energy on Bi and 11% on Ca. Under 40 cm⁻¹ the fit can be off by tens of cm⁻¹, and can hide a weak instability. A mode can be low because its atoms are heavy, so these shares needn't show which atom is held most loosely.", "At 600 K its phonons are strongly damped. Heat then also shifts their frequencies, which is left out, and can change the value by a third or more.", "A separate calculation of its harmonic spectrum, by frozen waves, found no imaginary mode at its own wavevectors.", "The remaining notes are on the crystal's structure and ground state.", "Without spin–orbit coupling, a wide gap in r²SCAN of an oxide of Bi is typically within about 10% of the measured edge of absorption."]}, "run_times": {"this_property": ["Drawing of randomly displaced supercells: 2 s on 4 vCPUs (AMD EPYC).", "r²SCAN single point, 124 runs: from 11 s (30 atoms, 4 k-points) to 33 s (40 atoms, 2×2×2 k-mesh) on 4 vCPUs (AMD EPYC), summing to 44 min.", "r²SCAN single point, 22 runs (50 atoms): from 9 s (6 k-points) to 14 s (2×2×2 k-mesh) on 16 vCPUs (AMD EPYC), summing to 4.4 min.", "r²SCAN DFPT permittivity and Born charges with their ground state (10 atoms, 50 k-points, further k-points of its own for the field's response): 11 s on 16 vCPUs (AMD EPYC).", "phono3py and FourPhonon, phonon Boltzmann transport with three-phonon scattering and randomly sampled four-phonon processes, after a fit of force constants to given forces (10 atoms, 945 three-phonon q-points): 5.2 min on 16 vCPUs (AMD EPYC).", "Together these used 5.5 vCPU-hours."]}}